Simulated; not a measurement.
{"formula": "Y4As2PS", "space_group": "P2/m", "property": "orbital make-up of the electronic states", "method": {"name": "r²SCAN, with Löwdin's projections of the states", "program": "our DFT code", "known_error": "In our tests on 61 crystals, our DFT code and VASP agreed within 0.05 eV on a centre and 1 point on a share nine times in ten, but another choice of orbitals often changes a share by 10 to 60% of itself, and typically moves a centre by 0.1 eV, or by 0.3 for an early metal's d and 0.7 for a metal's p."}, "notes": ["Our DFT code projects the states on free atoms' orbitals, made orthogonal by Löwdin's method, and our own script averages over energy, so counts and shares are approximate.", "A shell's centre is the mean energy of the middle 80% of its filled states, over all its element's atoms, and its marks are the means around their 10% and 90% points. Its count includes its share of the bonds, so a formally empty shell has one too.", "Energies are from the Fermi level, and states are counted down to −17 eV. A shell may have gaps between its marks, so its centre is a mean and needn't be a level. Weight in a distant band can pull a mark far out, and the centre too.", "Densities of states are of both spins, and are converged to about 5%, except beside narrow peaks and in dips. Those at the Fermi level are averaged over about 0.1 eV, so beside a steep edge they take in its tail.", "The rest of the states lies in shells that aren't named, such as most elements' outer s, or in no orbital, as between the atoms. Most metals' empty p shells aren't projected on, so their neighbours' counts and shares take in part of that weight.", "The d shell of Y is wide enough to take in part of the neighbours' states, so its weight in the filled states and at the Fermi level can be too high."], "structure": {"cell": {"a": 6.992, "b": 4.048, "c": 7.001, "beta": 109.45}, "sites": [["Y", "2m", 0.2542, 0, 0.7546], ["Y", "2n", 0.2513, 0.5, 0.2466], ["As", "1a", 0, 0, 0], ["As", "1f", 0, 0.5, 0.5], ["P", "1e", 0.5, 0.5, 0], ["S", "1g", 0.5, 0, 0.5]], "relaxed_in": "r²SCAN", "starting_structure": "a calculated one from the Alexandria database"}, "values": {"filled_shells": {"Y 4d": {"electrons_per_atom": 2.0, "centre_eV": null, "lower_mark_eV": null, "upper_mark_eV": -1.2}, "As 4s": {"electrons_per_atom": 1.5, "centre_eV": -11.15, "lower_mark_eV": -11.5, "upper_mark_eV": -10.5}, "As 4p": {"electrons_per_atom": 4.0, "centre_eV": -3.01, "lower_mark_eV": -4.3, "upper_mark_eV": -2.0}, "P 3p": {"electrons_per_atom": 4.0, "centre_eV": -3.16, "lower_mark_eV": -4.4, "upper_mark_eV": -2.1}, "S 3p": {"electrons_per_atom": 4.7, "centre_eV": -5.04, "lower_mark_eV": -5.6, "upper_mark_eV": -3.6}}, "states_at_the_fermi_level_per_eV_per_atom": 0.2, "mean_states_per_eV_per_atom_in_ranges_from_the_fermi_level": {"−1.5 to 0 eV": 0.1, "−0.3 to 0 eV": 0.18, "0 to 0.3 eV": 0.26, "0 to 1.5 eV": 0.39}, "shares_at_the_fermi_level_percent": {"Y 4d": 80, "As 4p": 8, "P 3p": 4, "S 3p": 3, "the rest": 5}, "states_at_the_fermi_level_per_eV_per_atom_of_its_element": {"Y 4d": 0.32, "As 4s": 0.001, "As 4p": 0.067, "P 3p": 0.061, "S 3p": 0.043}}, "ground_state": {"method": "r²SCAN", "program": "our DFT code", "energy_above_hull_meV_per_atom": 10, "magnetic_order": "none"}, "notes_on_the_results": {"notes": ["Part of Y 4d lies far down, among the s bands, which pull its lower mark down to −9.7 eV, and can pull its centre too, which comes out at −3.73 eV, so neither is given as a value.", "Within 1.5 eV of the Fermi level the density of states, per eV and atom and averaged over about 0.1 eV, is highest (0.58) at the upper end of that range. Within 1.5 eV of the Fermi level it is lowest (0.034) at −1.10 eV."]}, "run_times": {"this_property": ["Our DFT code, r²SCAN single point with density of states (8 atoms, 324 k-points, 1,600-point k-mesh for the density of states): 25 s on 16 vCPUs (AMD EPYC)."]}}